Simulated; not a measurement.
{"material": "Ti₄P₃ on 3C-SiC(001)", "family": "contacts to silicon carbide", "design": {"semiconductor": "3C-SiC", "face": "(001)", "contact": "Ti4P3"}, "name": "Ti₄P₃ on 3C-SiC(001)", "semiconductor": "3C-SiC", "semiconductor_face": "(001)", "contact": "Ti4P3", "contact_structure": "relaxed from COD 1539452", "contact_space_group": "I-43d", "spin": "none, so any magnetic order is left out", "terminating_element": null, "segregated_element": null, "method": "Periodic cells of alternating semiconductor and contact, each with two interfaces and its own orientation of the contact, which takes the strain. The learned potential PET-MAD chose each cell's endings and arrangement. Our DFT code then relaxed all but the semiconductor's middle in r²SCAN (PAW, 480 eV). A barrier joins r²SCAN's Fermi level to the bulk's HSE06 band edges through the electrostatic potential in that middle, with spin–orbit coupling in the valence edge. It and the interface energy are means of the cell's two interfaces. The interface energy is against the bulk semiconductor and the strained contact, whose strain energy is the learned potential's, at the chemical potentials given, which are in the middle of any range that is left free, and against the pure element for any added atoms. That with no reservoir has each cell at the potentials that favour it least, of those that the two crystals allow. A relaxation has settled once its forces are under 0.12 eV/Å and the next step promises under 0.03 eV, or once they are under 0.35 eV/Å and two steps have gained under 0.03 eV.", "check_against_measurements": {"summary": "This method failed its comparison with measurements on such contacts. Against 8 published barriers of cleanly laid or reacted contacts on bare 6H-SiC, it was 0.39 eV off (root mean square), and 0.18 eV too high on average. Seven more, on oxygen-covered 3C-SiC, were 0.71 eV too low. Over all 15, the difference between two contacts was 0.51 eV off, which is worse than the 0.41 eV of predicting none, and had the right sign in only 12 of 23 pairs that differ by 0.2 eV or more. Most compounds, and interface energies, are unchecked. The calculated gaps are 0.11 to 0.14 eV under the measured ones in Hara's thesis (Kyoto University). So these values are this method's, and aren't known to be a real contact's.", "properties": {}}, "notes": ["with one cell, the barrier is that of the arrangement found, and another search could give a different one", "every interface is clean and at 0 K; the search lets the outer 3 to 4 Å of each crystal mix, which for a reactive metal can take up most or all of the contact, as that may be only 11 Å thick", "the search is short and can miss the lowest arrangement, and the barriers have no image lowering or band bending", "the k-mesh is shifted to leave out the zone's centre, so states at a band's very edge aren't sampled; a negative barrier means that the Fermi level lies in the band, and its size is rough", "VASP supplied the band edges' small steps from the k-mesh to the true extrema, and the spin–orbit shift"], "caution": "Some of these results are doubtful; see the notes after them.", "electron_barrier_eV": 0.06, "hole_barrier_eV": 2.16, "hse06_band_gap_eV": 2.22, "interface_energy_J_per_m2": 2.45, "interface_energy_with_no_reservoir_J_per_m2": 2.94, "values_are": "means over the cells", "cells_without_a_result": 0, "barrier_standard_error_eV": 0.27, "barrier_standard_error_is": "from the 0.27 eV by which such a contact's cells usually scatter", "chemical_potentials_against_the_elements_eV": {"Si": -0.36, "C": -0.36, "Ti": -1.1, "P": -1.47}, "cells": [{"contact_face": "(110)", "contact_strains_percent": [4.1, -6.2], "area_angstrom2": 75.8, "formula": "C80P34Si88Ti47", "electron_barrier_eV": 0.06, "hole_barrier_eV": 2.16, "interface_energy_J_per_m2": 2.45, "rough_electron_barriers_at_the_semiconductors_upper_and_lower_faces_from_the_field_in_its_middle_eV": [-0.02, 0.15], "k_mesh": [4, 2, 1], "largest_force_eV_per_angstrom": 0.085, "relaxation_settled": true, "thickest_mixed_layer_angstrom": 0.0, "contact_atoms": 81, "contact_atoms_over_3.6_angstrom_from_the_semiconductors": 58, "structure_from_the_learned_potential": {"lattice_angstrom": [[-6.157, 0.0, 0.0], [-3.079, -12.314, 0.0], [-1.9, -2.643, 39.572]], "species": ["Ti", "Ti", "P", "P", "Ti", "Ti", "P", "P", "Ti", "Ti", "Ti", "Ti", "P", "P", "Ti", "Ti", "P", "P", "Ti", "Si", "Si", "Si", "Si", "Si", "Si", "Si", "Si", "C", "C", "C", "C", "C", "C", "C", "C", "Si", "Si", "Si", "Si", "Si", "Si", "Si", "Si", "C", "C", "C", "C", "C", "C", "C", "C", "Si", "Si", "Si", "Si", "Si", "Si", "Si", "Si", "C", "C", "C", "C", "C", "C", "C", "C", "Si", "Si", "Si", "Si", "Si", "Si", "Si", "Si", "C", "C", "C", "C", "C", "C", "C", "C", "Si", "Si", "Si", "Si", "Si", "Si", "Si", "Si", "C", "C", "C", "C", "C", "C", "C", "C", "Si", "Si", "Si", "Si", "Si", "Si", "Si", "Si", "C", "C", "C", "C", "C", "C", "C", "C", "Si", "Si", "Si", "Si", "Si", "Si", "Si", "Si", "C", "C", "C", "C", "C", "C", "C", "C", "Si", "Si", "Si", "Si", "Si", "Si", "Si", "Si", "C", "C", "C", "C", "C", "C", "C", "C", "Si", "Si", "Si", "Si", "Si", "Si", "Si", "Si", "C", "C", "C", "C", "C", "C", "C", "C", "Si", "Si", "Si", "Si", "Si", "Si", "Si", "Si", "C", "C", "C", "C", "C", "C", "C", "C", "Si", "Si", "Si", "Si", "Si", "Si", "Si", "Si", "Ti", "Ti", "Ti", "Ti", "P", "P", "Ti", "Ti", "P", "P", "Ti", "P", "Ti", "P", "Ti", "Ti", "Ti", "Ti", "P", "P", "Ti", "Ti", "P", "P", "Ti", "Ti", "P", "P", "Ti", "Ti", "Ti", "Ti", "P", "P", "Ti", "Ti", "P", "P", "Ti", "Ti", "P", "P", "Ti", "Ti", "Ti", "Ti", "P", "P", "Ti", "Ti", "P", "P", "Ti", "Ti", "P", "P", "Ti", "Ti", "Ti", "Ti", "P", "P"], "cartesian_positions_angstrom": [[-1.729, -5.239, -17.55], [-6.322, -11.428, -17.479], [-4.245, -6.169, -16.982], [-5.955, -0.112, -16.766], [-8.452, -9.884, -16.426], [-3.774, -3.699, -16.332], [-7.327, -7.554, -16.365], [-2.7, -1.373, -16.171], [-6.753, -2.631, -15.578], [-5.437, -8.858, -15.536], [-5.9, -5.832, -15.155], [-2.998, -6.784, -15.099], [-1.867, -4.622, -15.06], [-6.653, -10.75, -15.018], [-4.517, -11.953, -14.838], [-4.576, -0.558, -14.837], [-3.444, -9.35, -14.389], [-4.699, -3.025, -14.011], [-4.648, -7.613, -13.082], [-3.004, -0.046, -12.631], [-0.028, -0.014, -12.628], [-6.491, -9.288, -12.607], [-6.528, -6.058, -12.532], [-2.735, -6.106, -12.532], [-2.845, -3.046, -12.505], [-6.438, -3.034, -12.494], [-2.656, -9.299, -12.347], [-6.153, -10.812, -11.5], [-6.136, -7.673, -11.467], [-6.176, -1.511, -11.445], [-3.074, -4.583, -11.451], [-3.06, -1.53, -11.436], [-6.218, -4.566, -11.422], [-3.041, -10.841, -11.418], [-3.104, -7.694, -11.423], [-4.613, -10.777, -10.398], [-4.638, -4.598, -10.4], [-4.619, -1.541, -10.377], [-7.66, -10.83, -10.345], [-7.682, -7.681, -10.349], [-1.539, -1.51, -10.326], [-1.562, -4.583, -10.306], [-4.625, -7.689, -10.299], [-4.624, -3.077, -9.282], [-7.683, -9.246, -9.283], [-4.62, -9.248, -9.278], [-4.626, -6.131, -9.276], [-4.619, -12.289, -9.258], [-4.605, -0.023, -9.251], [-1.547, -6.148, -9.257], [-1.549, -3.052, -9.236], [-3.072, -9.24, -8.181], [-9.232, -12.31, -8.169], [-6.155, -9.24, -8.171], [-6.155, -3.069, -8.167], [-3.092, -3.068, -8.164], [-3.087, -6.149, -8.167], [-6.16, -6.146, -8.166], [-3.073, -0.002, -8.16], [-3.082, -7.697, -7.093], [-6.156, -7.694, -7.09], [-3.074, -10.77, -7.085], [-3.084, -4.614, -7.082], [-6.156, -1.534, -7.078], [-6.157, -10.772, -7.08], [-6.159, -4.612, -7.081], [-3.081, -1.536, -7.072], [-7.697, -7.694, -5.994], [-4.618, -7.697, -5.991], [-4.615, -10.773, -5.99], [-1.542, -4.614, -5.99], [-1.538, -1.538, -5.987], [-7.695, -10.772, -5.987], [-4.62, -4.616, -5.986], [-4.619, -1.535, -5.984], [-7.697, -9.232, -4.903], [-1.54, -6.156, -4.905], [-1.54, -3.078, -4.901], [-4.618, -9.235, -4.903], [-4.618, -6.157, -4.903], [-4.619, -3.077, -4.9], [-4.618, 0.004, -4.9], [-1.539, 0.002, -4.902], [-6.157, -12.314, -3.81], [-6.157, -9.236, -3.81], [-6.157, -6.157, -3.81], [-3.079, -12.314, -3.81], [-3.079, -9.236, -3.81], [-3.079, -6.157, -3.81], [-3.079, -3.079, -3.81], [-6.157, -3.079, -3.81], [-6.157, -10.775, -2.721], [-6.157, -7.696, -2.721], [-6.157, -4.618, -2.721], [-3.079, -10.775, -2.721], [-3.079, -7.696, -2.721], [-3.079, -4.618, -2.721], [-3.079, -1.539, -2.721], [-6.157, -1.539, -2.721], [-1.539, -1.539, -1.633], [-4.618, -10.775, -1.633], [-4.618, -7.696, -1.633], [-4.618, -1.539, -1.633], [-7.696, -10.775, -1.633], [-7.696, -7.696, -1.633], [-1.539, -4.618, -1.633], [-4.618, -4.618, -1.633], [-1.539, 0.0, -0.544], [-4.618, -9.236, -0.544], [-4.618, -6.157, -0.544], [-4.618, 0.0, -0.544], [-7.696, -9.236, -0.544], [-1.539, -6.157, -0.544], [-1.539, -3.079, -0.544], [-4.618, -3.079, -0.544], [-6.157, -3.079, 0.544], [-3.079, -12.314, 0.544], [-3.079, -9.236, 0.544], [-3.079, -3.079, 0.544], [-6.157, -12.314, 0.544], [-6.157, -9.236, 0.544], [-6.157, -6.157, 0.544], [-3.079, -6.157, 0.544], [-6.157, -1.539, 1.633], [-3.079, -10.775, 1.633], [-3.079, -7.696, 1.633], [-3.079, -1.539, 1.633], [-6.157, -10.775, 1.633], [-6.157, -7.696, 1.633], [-6.157, -4.618, 1.633], [-3.079, -4.618, 1.633], [-4.618, -4.618, 2.721], [-4.618, -1.539, 2.721], [-7.696, -10.775, 2.721], [-1.539, -4.618, 2.721], [-1.539, -1.539, 2.721], [-4.618, -10.775, 2.721], [-4.618, -7.696, 2.721], [-7.696, -7.696, 2.721], [-4.618, -3.079, 3.81], [-7.696, -12.314, 3.81], [-7.696, -9.236, 3.81], [-1.539, -3.079, 3.81], [-4.618, -12.314, 3.81], [-4.618, -9.236, 3.81], [-4.618, -6.157, 3.81], [-1.539, -6.157, 3.81], [-3.072, -6.158, 4.889], [-3.071, -3.083, 4.894], [-6.156, -12.313, 4.892], [-6.163, -6.158, 4.886], [-6.159, -3.084, 4.889], [-3.079, -12.31, 4.891], [-3.079, -9.24, 4.898], [-6.161, -9.242, 4.897], [-6.159, -4.624, 5.989], [-6.177, -7.694, 5.982], [-3.056, -4.625, 5.995], [-6.154, -1.537, 5.981], [-3.078, -7.694, 5.989], [-3.059, -1.536, 5.991], [-6.17, -10.786, 6.007], [-3.087, -10.781, 6.01], [-4.608, -4.636, 7.038], [-4.611, -1.545, 7.04], [-4.634, -7.679, 7.038], [-7.704, -7.68, 7.08], [-1.517, -1.548, 7.075], [-4.633, -10.793, 7.087], [-7.707, -10.78, 7.096], [-1.522, -4.628, 7.094], [-4.567, -3.112, 8.096], [-4.628, -6.138, 8.141], [-4.68, -9.245, 8.114], [-7.736, -9.244, 8.191], [-1.492, -3.084, 8.194], [-7.714, -12.313, 8.184], [-7.677, -6.15, 8.221], [-4.602, -12.316, 8.226], [-3.096, -0.394, 9.167], [-3.175, -8.943, 9.166], [-6.046, -2.777, 9.177], [-6.176, -8.886, 9.223], [-3.108, -6.448, 9.243], [-3.075, -2.751, 9.241], [-6.107, -6.506, 9.314], [-6.142, -0.227, 9.355], [-1.446, -4.539, 10.174], [-4.536, -4.604, 10.195], [-7.803, -10.527, 10.552], [-4.738, -10.583, 10.62], [-3.268, -0.182, 11.397], [-1.727, -6.533, 11.442], [-5.362, -1.843, 11.494], [-3.694, -7.932, 11.479], [-5.995, -8.89, 11.879], [-1.448, -2.769, 11.974], [-5.704, -6.26, 12.472], [-3.059, -10.169, 12.551], [-1.053, -0.18, 12.622], [-4.587, -3.911, 12.574], [-2.445, -4.942, 13.14], [-7.019, -11.104, 13.287], [-7.795, -8.146, 13.286], [-3.192, -1.911, 13.41], [-5.348, -0.855, 13.979], [-3.844, -7.002, 13.904], [-6.409, -3.173, 14.13], [-4.867, -9.364, 14.065], [-5.264, -11.968, 14.653], [-6.812, -5.737, 14.583], [-2.906, -10.95, 15.209], [-4.448, -4.787, 15.167], [-2.52, -3.155, 15.355], [-7.132, -9.313, 15.3], [-4.104, -1.271, 16.02], [-2.567, -7.403, 15.934], [-1.011, -1.233, 15.979], [-5.648, -7.378, 15.902], [-5.612, -3.162, 16.642], [-4.077, -9.288, 16.583], [-5.984, -10.954, 16.736], [-1.369, -4.811, 16.74], [-8.347, -11.966, 17.3], [-3.742, -5.819, 17.285], [-7.967, -9.342, 17.826], [-3.344, -3.219, 17.886], [-2.294, -0.89, 18.005], [-6.922, -7.018, 17.948], [-6.291, -1.985, 18.672], [-4.749, -8.103, 18.583], [-3.966, -11.196, 18.66], [-5.518, -5.046, 18.688], [-6.143, -10.107, 19.254], [-1.52, -3.962, 19.351], [-4.124, -0.135, 19.406], [-2.589, -6.253, 19.397], [-2.965, -8.891, 19.924], [-4.484, -2.77, 19.998], [-6.76, -7.861, 20.464], [-2.146, -1.761, 20.568], [-0.223, -0.124, 20.671], [-4.857, -6.228, 20.691], [-4.855, -10.441, 21.292], [-6.431, -4.281, 21.443], [-7.926, -10.475, 21.21], [-3.34, -4.38, 21.336], [-3.335, -0.02, 21.899], [-1.737, -6.234, 21.946]]}, "structure_relaxed_in_r2scan": {"lattice_angstrom": [[-6.157, 0.0, 0.0], [-3.079, -12.314, 0.0], [-1.919, -2.662, 39.627]], "species": ["Ti", "Ti", "P", "P", "Ti", "Ti", "P", "P", "Ti", "Ti", "Ti", "Ti", "P", "P", "Ti", "Ti", "P", "P", "Ti", "Si", "Si", "Si", "Si", "Si", "Si", "Si", "Si", "C", "C", "C", "C", "C", "C", "C", "C", "Si", "Si", "Si", "Si", "Si", "Si", "Si", "Si", "C", "C", "C", "C", "C", "C", "C", "C", "Si", "Si", "Si", "Si", "Si", "Si", "Si", "Si", "C", "C", "C", "C", "C", "C", "C", "C", "Si", "Si", "Si", "Si", "Si", "Si", "Si", "Si", "C", "C", "C", "C", "C", "C", "C", "C", "Si", "Si", "Si", "Si", "Si", "Si", "Si", "Si", "C", "C", "C", "C", "C", "C", "C", "C", "Si", "Si", "Si", "Si", "Si", "Si", "Si", "Si", "C", "C", "C", "C", "C", "C", "C", "C", "Si", "Si", "Si", "Si", "Si", "Si", "Si", "Si", "C", "C", "C", "C", "C", "C", "C", "C", "Si", "Si", "Si", "Si", "Si", "Si", "Si", "Si", "C", "C", "C", "C", "C", "C", "C", "C", "Si", "Si", "Si", "Si", "Si", "Si", "Si", "Si", "C", "C", "C", "C", "C", "C", "C", "C", "Si", "Si", "Si", "Si", "Si", "Si", "Si", "Si", "C", "C", "C", "C", "C", "C", "C", "C", "Si", "Si", "Si", "Si", "Si", "Si", "Si", "Si", "Ti", "Ti", "Ti", "Ti", "P", "P", "Ti", "Ti", "P", "P", "Ti", "P", "Ti", "P", "Ti", "Ti", "Ti", "Ti", "P", "P", "Ti", "Ti", "P", "P", "Ti", "Ti", "P", "P", "Ti", "Ti", "Ti", "Ti", "P", "P", "Ti", "Ti", "P", "P", "Ti", "Ti", "P", "P", "Ti", "Ti", "Ti", "Ti", "P", "P", "Ti", "Ti", "P", "P", "Ti", "Ti", "P", "P", "Ti", "Ti", "Ti", "Ti", "P", "P"], "cartesian_positions_angstrom": [[-1.736, -5.218, -17.568], [-6.326, -11.414, -17.478], [-4.235, -6.175, -16.985], [-5.925, -0.1, -16.766], [-8.464, -9.832, -16.414], [-3.773, -3.661, -16.322], [-7.343, -7.554, -16.378], [-2.687, -1.38, -16.206], [-6.759, -2.633, -15.592], [-5.482, -8.862, -15.5], [-5.892, -5.878, -15.189], [-3.008, -6.816, -15.102], [-1.864, -4.646, -15.068], [-6.694, -10.74, -14.999], [-4.546, -11.959, -14.87], [-4.535, -0.592, -14.855], [-3.454, -9.337, -14.392], [-4.69, -2.988, -13.995], [-4.642, -7.627, -13.085], [-3.116, -0.062, -12.621], [0.062, -0.022, -12.645], [-6.483, -9.285, -12.622], [-6.528, -6.072, -12.538], [-2.713, -6.122, -12.54], [-2.873, -3.044, -12.49], [-6.433, -3.032, -12.485], [-2.663, -9.298, -12.356], [-6.15, -10.809, -11.512], [-6.133, -7.674, -11.455], [-6.176, -1.512, -11.442], [-3.068, -4.598, -11.459], [-3.07, -1.537, -11.42], [-6.211, -4.57, -11.431], [-3.035, -10.84, -11.428], [-3.098, -7.697, -11.411], [-4.612, -10.784, -10.412], [-4.635, -4.604, -10.4], [-4.625, -1.551, -10.367], [-7.66, -10.828, -10.348], [-7.676, -7.687, -10.348], [-1.541, -1.505, -10.331], [-1.556, -4.591, -10.31], [-4.623, -7.698, -10.308], [-4.624, -3.086, -9.273], [-7.682, -9.248, -9.278], [-4.619, -9.254, -9.279], [-4.623, -6.139, -9.277], [-4.62, -12.29, -9.258], [-4.605, -0.024, -9.25], [-1.543, -6.153, -9.257], [-1.547, -3.056, -9.237], [-3.072, -9.244, -8.185], [-9.233, -12.312, -8.173], [-6.153, -9.245, -8.175], [-6.156, -3.075, -8.168], [-3.09, -3.072, -8.166], [-3.086, -6.151, -8.171], [-6.156, -6.148, -8.169], [-3.074, -0.004, -8.163], [-3.081, -7.699, -7.094], [-6.153, -7.697, -7.09], [-3.075, -10.773, -7.084], [-3.083, -4.616, -7.08], [-6.156, -1.536, -7.079], [-6.156, -10.776, -7.078], [-6.158, -4.615, -7.078], [-3.08, -1.539, -7.072], [-7.696, -7.697, -5.997], [-4.617, -7.698, -5.994], [-4.616, -10.774, -5.991], [-1.541, -4.618, -5.99], [-1.538, -1.541, -5.988], [-7.695, -10.774, -5.99], [-4.619, -4.617, -5.987], [-4.619, -1.535, -5.987], [-7.696, -9.234, -4.902], [-1.54, -6.159, -4.903], [-1.539, -3.08, -4.899], [-4.617, -9.235, -4.902], [-4.618, -6.159, -4.902], [-4.618, -3.077, -4.9], [-4.618, 0.003, -4.898], [-1.538, 0.001, -4.901], [-6.157, -12.314, -3.81], [-6.157, -9.236, -3.81], [-6.157, -6.157, -3.81], [-3.079, -12.314, -3.81], [-3.079, -9.236, -3.81], [-3.079, -6.157, -3.81], [-3.079, -3.079, -3.81], [-6.157, -3.079, -3.81], [-6.157, -10.775, -2.721], [-6.157, -7.696, -2.721], [-6.157, -4.618, -2.721], [-3.079, -10.775, -2.721], [-3.079, -7.696, -2.721], [-3.079, -4.618, -2.721], [-3.079, -1.539, -2.721], [-6.157, -1.539, -2.721], [-1.539, -1.539, -1.633], [-4.618, -10.775, -1.633], [-4.618, -7.696, -1.633], [-4.618, -1.539, -1.633], [-7.696, -10.775, -1.633], [-7.696, -7.696, -1.633], [-1.539, -4.618, -1.633], [-4.618, -4.618, -1.633], [-1.539, 0.0, -0.544], [-4.618, -9.236, -0.544], [-4.618, -6.157, -0.544], [-4.618, 0.0, -0.544], [-7.696, -9.236, -0.544], [-1.539, -6.157, -0.544], [-1.539, -3.079, -0.544], [-4.618, -3.079, -0.544], [-6.157, -3.079, 0.544], [-3.079, -12.314, 0.544], [-3.079, -9.236, 0.544], [-3.079, -3.079, 0.544], [-6.157, -12.314, 0.544], [-6.157, -9.236, 0.544], [-6.157, -6.157, 0.544], [-3.079, -6.157, 0.544], [-6.157, -1.539, 1.633], [-3.079, -10.775, 1.633], [-3.079, -7.696, 1.633], [-3.079, -1.539, 1.633], [-6.157, -10.775, 1.633], [-6.157, -7.696, 1.633], [-6.157, -4.618, 1.633], [-3.079, -4.618, 1.633], [-4.618, -4.618, 2.721], [-4.618, -1.539, 2.721], [-7.696, -10.775, 2.721], [-1.539, -4.618, 2.721], [-1.539, -1.539, 2.721], [-4.618, -10.775, 2.721], [-4.618, -7.696, 2.721], [-7.696, -7.696, 2.721], [-4.618, -3.079, 3.81], [-7.696, -12.314, 3.81], [-7.696, -9.236, 3.81], [-1.539, -3.079, 3.81], [-4.618, -12.314, 3.81], [-4.618, -9.236, 3.81], [-4.618, -6.157, 3.81], [-1.539, -6.157, 3.81], [-3.07, -6.153, 4.896], [-3.072, -3.084, 4.904], [-6.158, -12.313, 4.898], [-6.164, -6.154, 4.892], [-6.161, -3.084, 4.898], [-3.079, -12.31, 4.896], [-3.078, -9.241, 4.903], [-6.16, -9.244, 4.901], [-6.162, -4.622, 5.99], [-6.175, -7.691, 5.972], [-3.056, -4.623, 6.001], [-6.16, -1.536, 5.983], [-3.074, -7.688, 5.982], [-3.066, -1.537, 5.993], [-6.17, -10.788, 5.998], [-3.085, -10.784, 5.996], [-4.612, -4.633, 7.053], [-4.618, -1.543, 7.054], [-4.632, -7.676, 7.031], [-7.698, -7.687, 7.084], [-1.526, -1.544, 7.088], [-4.629, -10.788, 7.082], [-7.709, -10.78, 7.098], [-1.521, -4.63, 7.116], [-4.588, -3.103, 8.104], [-4.62, -6.148, 8.139], [-4.662, -9.232, 8.072], [-7.732, -9.242, 8.176], [-1.499, -3.074, 8.202], [-7.719, -12.312, 8.178], [-7.668, -6.17, 8.224], [-4.607, -12.311, 8.219], [-3.102, -0.369, 9.187], [-3.181, -8.982, 9.183], [-6.067, -2.78, 9.213], [-6.15, -8.921, 9.214], [-3.105, -6.476, 9.253], [-3.089, -2.747, 9.257], [-6.091, -6.54, 9.334], [-6.15, -0.203, 9.367], [-1.472, -4.579, 10.214], [-4.548, -4.606, 10.166], [-7.835, -10.532, 10.629], [-4.763, -10.584, 10.707], [-3.301, -0.204, 11.435], [-1.734, -6.586, 11.433], [-5.348, -1.822, 11.482], [-3.709, -7.953, 11.461], [-6.014, -8.898, 11.947], [-1.449, -2.777, 11.958], [-5.717, -6.288, 12.524], [-3.072, -10.176, 12.607], [-1.098, -0.185, 12.668], [-4.606, -3.928, 12.575], [-2.47, -4.966, 13.109], [-6.994, -11.094, 13.29], [-7.842, -8.164, 13.346], [-3.192, -1.932, 13.429], [-5.35, -0.83, 13.997], [-3.855, -6.987, 13.945], [-6.41, -3.115, 14.11], [-4.876, -9.314, 14.087], [-5.277, -11.958, 14.703], [-6.836, -5.728, 14.597], [-2.897, -10.93, 15.256], [-4.462, -4.772, 15.213], [-2.526, -3.147, 15.382], [-7.128, -9.295, 15.353], [-4.079, -1.222, 16.035], [-2.574, -7.394, 15.985], [-1.012, -1.249, 15.993], [-5.65, -7.369, 15.93], [-5.593, -3.139, 16.656], [-4.07, -9.283, 16.61], [-5.976, -10.931, 16.763], [-1.352, -4.789, 16.726], [-8.349, -11.934, 17.337], [-3.75, -5.798, 17.319], [-7.962, -9.298, 17.901], [-3.335, -3.156, 17.944], [-2.297, -0.867, 18.022], [-6.927, -6.994, 17.98], [-6.304, -1.997, 18.666], [-4.749, -8.108, 18.584], [-3.96, -11.213, 18.751], [-5.516, -5.031, 18.753], [-6.151, -10.096, 19.297], [-1.537, -3.938, 19.4], [-4.119, -0.106, 19.423], [-2.587, -6.214, 19.416], [-2.98, -8.888, 19.978], [-4.495, -2.737, 20.041], [-6.758, -7.852, 20.555], [-2.138, -1.729, 20.652], [-0.205, -0.116, 20.722], [-4.849, -6.223, 20.733], [-4.853, -10.461, 21.316], [-6.436, -4.285, 21.482], [-7.92, -10.466, 21.278], [-3.341, -4.351, 21.371], [-3.344, -0.017, 21.978], [-1.748, -6.227, 21.987]]}}], "notes_on_the_results": {"notes": ["at electron barriers under 0.02 eV the Fermi level is inside r²SCAN's own conduction band, whose electrons may hold the barrier up", "the search could add or remove atoms at the chemical potentials given, as if from a reservoir, and the interface energy includes what that gained; had the two crystals been their only source, with pure elements left over, the same cells would give 2.94 J/m², or less if those elements reacted in turn"]}, "run_times": ["structure search with the learned potential PET-MAD (249 atoms): 1,055 s on 16 vCPUs (AMD EPYC).", "r²SCAN relaxation in our DFT code (249 atoms): 339 s on 16 vCPUs (Intel Xeon).", "r²SCAN single point in our DFT code (249 atoms): 1,245 s on 16 vCPUs (Intel Xeon)."]}